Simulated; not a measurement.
{"molecule": "ZnMeI", "what": "The cross section and rate for the ionisation of iodo(methyl)zinc by electrons, with its polarisability, in the gas", "formula": "CH3IZn", "ligands": {"Me": "methyl"}, "about": "Each species is calculated as one molecule in vacuum, in its lowest form found. Molecules are chosen to fill series, and some have never been made.", "series": ["The ions of MMeI, in the gas", "The ions of ZnIX, in the gas", "The ions of ZnMeX, in the gas", "The ions of ZnMe₂₋ₙIₙ, in the gas"], "method": {"structure": "The lowest form found of the neutral, a singlet, from starts that the learned potential OrbMol-v2 proposed. It was relaxed in ωB97X-D3(BJ), in PySCF.", "cross_section": "The binary-encounter-Bethe (BEB) model of Kim and Rudd (Phys. Rev. A 50, 3954), a formula with no fitted constant, on the binding and kinetic energies of Hartree–Fock orbitals from PySCF 2.15.1. Those are in def2-TZVP. The level with the largest share (93%) of the orbital that ωB97X-D3(BJ)'s ion lacks is moved to ωB97M-V's vertical ionisation energy, as is any that lies above that, and the others keep Hartree–Fock's energies, which are often too deep. The rates depend strongly on those levels, so they're rougher than the peak. It's the total over all the ions that a collision gives, but leaves out excitation followed by autoionisation. Orbitals of like energies are listed together. Atoms beyond Ne have that basis uncontracted, and SBKJC core potentials, after Huo and Kim (Chem. Phys. Lett. 319, 576). Ionisation from those cores is left out.", "on_G₀W₀'s_levels": "The same sum, on ωB97X-D3(BJ)'s orbitals in that basis, with their binding energies from PySCF's G₀W₀ (density-fitted, by analytic continuation), and with no level moved. Each estimates a band of the photoelectron spectrum, without spin–orbit coupling, though beyond about 20 eV a real band often breaks up into satellites. Levels that DFT puts deeper than 40 eV only keep DFT's energies, and are marked so. A level's make-up is Löwdin's, in the free atoms' orbitals.", "dipole_and_polarisability": "ωB97M-V without its VV10 term, in PySCF, with all electrons in x2c-TZVPPall and diffuse functions. The polarisability is the electronic part alone, from the dipole in small static fields."}, "checks_against_measurements": ["On 13 measured peak cross sections of main-group molecules (etchants, CO2 and halides of Si, Ga, Ge and Sn), BEB on Hartree–Fock's levels is off by a mean of 1.54 Å² (20.6%), and it misses the limits that were set beforehand (20% in values, 50% in their differences, and 85% of those with the right sign). Its mean signed error is -9.8%, and its largest is 3.71 Å². Its differences between related molecules are 38% off, and 10 of the 11 that are clearly not zero have the right sign. On those 13, BEB on G₀W₀'s levels is off by 22.7%, and misses the limits too. On 7 more (alcohols, oxides of nitrogen and C2H2), which are too few to judge, the two are off by 12.5% and 20.6%, or 16.1% and 19.5% with a rough value for SiMe4.", "The rates, and the cross sections away from the peak, aren't checked.", "On 240 measured photoelectron bands up to 20 eV, of 50 small closed-shell molecules with no metal (matched in order), G₀W₀ is off by a mean of 0.24 eV (1.6%) and at most 1.0 eV, which passes the limit of 3% that was set beforehand. On 58 measured first bands of closed shells, many with heavy atoms, G₀W₀ is off by a mean of 0.15 eV (1.3%) and at most 0.5 eV, which passes the limit of 3% that was set beforehand. Radicals' aren't checked.", "On 16 measured polarisabilities (of hydrides, halides, three metallocenes and OsO4), ωB97M-V is off by a mean of 0.31 Å³ (3.6%), which passes the limit of 6% that was set beforehand, as do its trends. It had no case like this one, so this counts as unchecked."], "vertical_ionisation_energy_eV": {"ωB97M-V": 9.42, "PBE0-D3(BJ)": 9.45, "r²SCAN-D4": 9.47, "B2GP-PLYP-D3(BJ)": 9.42, "CCSD(T)": 9.47}, "Hartree–Fock_orbitals_[binding_eV,kinetic_eV,electrons]": [[10.0, 14.3, 4, "moved to the ionisation energy"], [10.7, 23.4, 2], [12.4, 24.7, 2], [14.9, 28.4, 4], [21.8, 244.5, 2], [22.4, 300.6, 8], [24.0, 34.6, 2], [25.4, 53.3, 2], [107.0, 151.2, 6], [159.3, 79.2, 2], [305.1, 435.9, 2]], "BEB_cross_section_Å²": {"10 eV": 0.267, "12 eV": 1.39, "15 eV": 3.21, "20 eV": 5.93, "30 eV": 9.05, "50 eV": 11.1, "70 eV": 11.2, "100 eV": 10.6, "200 eV": 8.2, "500 eV": 4.91, "1000 eV": 3.05}, "its_peak": {"eV": 62, "Å²": 11.3}, "BEB_rate_coefficient_for_Maxwellian_electrons_m³_per_s": {"kT = 2 eV": {"value": 6.2e-16, "with_the_methods'_highest_and_lowest_ionisation_energies": [6e-16, 6.2e-16]}, "kT = 3 eV": {"value": 4.2e-15, "with_the_methods'_highest_and_lowest_ionisation_energies": [4.2e-15, 4.2e-15]}, "kT = 5 eV": {"value": 2.3e-14, "with_the_methods'_highest_and_lowest_ionisation_energies": [2.2e-14, 2.3e-14]}, "kT = 10 eV": {"value": 9.8e-14, "with_the_methods'_highest_and_lowest_ionisation_energies": [9.7e-14, 9.8e-14]}}, "on_G₀W₀'s_levels": {"G₀W₀_levels_[binding_eV,kinetic_eV,electrons,make-up]": [[9.8, 16.4, 4, "98% I 5p"], [10.4, 24.7, 2, "48% C 2p, 43% I 5p"], [12.1, 32.7, 2, "37% I 5p, 31% Zn 4s"], [14.1, 35.4, 4, "57% C 2p, 37% H 1s"], [17.5, 284.7, 6, "94% Zn 3d"], [17.7, 305.2, 4, "100% Zn 3d"], [20.9, 16.8, 2, "74% I 5s"], [22.1, 37.3, 2, "41% C 2s, 30% H 1s"], [91.2, 150.5, 6, "100% Zn 3p", "DFT's"], [138.5, 78.8, 2, "99% Zn 3s", "DFT's"], [279.3, 435.5, 2, "99% C 1s", "DFT's"]], "BEB_cross_section_Å²": {"10 eV": 0.0969, "12 eV": 1.14, "15 eV": 2.96, "20 eV": 5.65, "30 eV": 9.1, "50 eV": 11.4, "70 eV": 11.7, "100 eV": 11.1, "200 eV": 8.78, "500 eV": 5.34, "1000 eV": 3.34}, "its_peak": {"eV": 65, "Å²": 11.7}, "BEB_rate_coefficient_for_Maxwellian_electrons_m³_per_s": {"kT = 2 eV": 5.2e-16, "kT = 3 eV": 3.8e-15, "kT = 5 eV": 2.1e-14, "kT = 10 eV": 9.6e-14}, "agreement": "Its first level, at 9.75 eV, is within 1% of ωB97M-V's vertical ionisation energy without its spin–orbit shift. Its peak is 4% above that on Hartree–Fock's levels, and its rate at kT = 3 eV is 11% below theirs."}, "in_ωB97M-V": {"dipole_moment_D": 2.08, "mean_polarisability_Å³": 11.2}, "atoms_in_ωB97X-D3(BJ)_Å": "Zn 0.000 0.000 0.000; C 1.906 0.028 0.326; H 2.124 -0.281 1.351; H 2.422 -0.652 -0.355; H 2.306 1.033 0.177; I -2.381 -0.035 -0.409", "run_times": ["ωB97X-D3(BJ) relaxations of a neutral species, with its vibrations, and its single points in four functionals and with spin–orbit coupling, and its ions at that structure, its Hartree–Fock orbitals and its dipole in small fields, in PySCF (6 atoms): 236 s on 4 vCPUs (Intel Xeon).", "ωB97X-D3(BJ) single points of a neutral and its cation, with the neutral's Hartree–Fock orbitals and G0W0 levels, in PySCF (6 atoms): 54 s on 4 vCPUs (AMD EPYC)."]}